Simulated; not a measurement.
{"formula": "Pd3PtCu3", "space_group": "R-3", "property": "relaxed structure and formation energy", "method": {"name": "r²SCAN", "program": "dft", "known_error": "On alloys and other crystals with few anions or none in our tests, it missed measured formation enthalpies by 0.05 eV per atom and volumes by 1.5% on average. Its competing phases and elements may have used any of our builds. Put on one zero, their energies agreed within 0.13 meV per atom in nine of ten, but about one magnetic run in fifty ended in another state."}, "notes": ["A learned potential took the relaxation's first steps, and DFT finished it. No distortion of lower symmetry was looked for, except any that an order of spins or orbitals brings, so the crystal may be unstable against one.", "The values with spin–orbit coupling rest on a further run, with no atom moved. All the others leave it out.", "The hull is built from a list of measured and predicted phases of these elements, in the same method. Most of those were relaxed by a learned potential and then loosely by DFT, which in a few left the potential's cell as it was.", "In our tests the cohesive energies of 22 transition metals missed by 0.4 eV per atom on average, and a compound carries its elements' errors in proportion.", "The states at the Fermi level are averaged over about 0.1 eV.", "The formation energy is relative to fcc Pd (ferromagnetic in r²SCAN, unlike the real metal; the moments lower that metal by about 10 meV per Pd atom), fcc Pt and fcc Cu.", "Our list of phases has no other structure of this formula, so none was compared."], "structure": {"cell": {"a": 7.086, "c": 13.135}, "sites": [["Pd", "18f", 0.0379, 0.2405, 0.4151], ["Pt", "6c", 0, 0, 0.2414], ["Cu", "18f", 0.048, 0.2344, 0.9179]], "relaxed_in": "r²SCAN", "before_relaxation": {"source": "a calculated one from the Alexandria database", "space_group": "R-3", "cell": {"a": 7.17, "c": 13.291}, "sites": [["Pd", "18f", 0.0388, 0.2405, 0.4151], ["Pt", "6c", 0, 0, 0.242], ["Cu", "18f", 0.048, 0.2347, 0.9177]]}}, "values": {"formation_energy_eV_per_atom": -0.095, "energy_above_hull_meV_per_atom": 31, "cohesive_energy_eV_per_atom": 4.33, "band_gap_eV": 0.0, "states_at_fermi_level_per_eV_per_atom": 0.83, "unenhanced_sommerfeld_coefficient_mJ_per_K2_per_mol_of_atoms": 1.96, "density_g_per_cm3": 12.3, "volume_Å3_per_atom": 13.6, "magnetic_order": "none", "formation_energy_with_spin_orbit_eV_per_atom": -0.094, "band_gap_with_spin_orbit_eV": 0.0, "states_at_fermi_level_with_spin_orbit_per_eV_per_atom": 0.81, "dimensions_of_bonding": 3, "is_polar": false, "nearest_neighbours_Å": {"Pt–Cu": 2.59, "Pd–Cu": 2.6}, "neighbours": {"Pd": "5 Cu at 2.60 to 2.77 Å, 2 Pt at 2.68 and 2.78 Å and 5 Pd (1 at 2.70, 2 at 2.74 and 2 at 2.75 Å) [cuboctahedron]", "Pt": "6 Cu (3 at 2.59 and 3 at 2.70 Å) and 6 Pd (3 at 2.68 and 3 at 2.78 Å) [cuboctahedron]", "Cu": "2 Pt at 2.59 and 2.70 Å, 5 Pd at 2.60 to 2.77 Å and 5 Cu (2 at 2.63, 2 at 2.64 and 1 at 2.72 Å) [cuboctahedron]"}, "lowest_mixture_of_other_formulas": [{"formula": "PdCu", "space_group": "Pm-3m", "share_of_atoms": 0.571, "formation_energy_eV_per_atom": -0.124, "structure_is_from": "the Materials Project"}, {"formula": "Pd2PtCu", "space_group": "Cmmm", "share_of_atoms": 0.286, "formation_energy_eV_per_atom": -0.102, "structure_is_from": "Alexandria"}, {"formula": "PtCu", "space_group": "R-3m", "share_of_atoms": 0.143, "formation_energy_eV_per_atom": -0.184, "structure_is_from": "the Materials Project"}], "energy_above_that_mixture_meV_per_atom": 31}, "notes_on_the_results": {"notes": ["No lower state came from starting with parallel or opposed spins."]}, "run_times": {"relaxation_and_ground_state": ["The learned potential PET-MAD, first guess at the structure, which DFT may not use (14 atoms): 8 s on 4 vCPUs (Intel Xeon).", "r²SCAN single point, 4 runs (14 atoms): from 10 s (50 k-points, spin-polarised) to 28 s (6×6×6 k-mesh, light settings) on 4 vCPUs, summing to 71 s.", "r²SCAN single point, 14 runs: from 8 s (14 atoms, 175 k-points, spin-polarised, light settings) to 54 s (28 atoms, 100 k-points, spin-polarised, light settings) on 16 vCPUs, summing to 5.2 min.", "r²SCAN relaxation (14 atoms, 6×6×6 k-mesh, 5 steps): 11 s on 16 vCPUs (AMD EPYC).", "r²SCAN single point with band energies (14 atoms, 7×7×7 k-mesh, bands at 246 k-points): 26 s on 16 vCPUs (AMD EPYC).", "r²SCAN single point with density of states (14 atoms, 5×5×5 k-mesh, 10×10×10 k-mesh for the density of states): 16 s on 16 vCPUs (AMD EPYC).", "r²SCAN+SOC single point with density of states (14 atoms, 5×5×5 k-mesh, 10×10×10 k-mesh for the density of states): 39 s on 16 vCPUs (AMD EPYC).", "Together these used 1.9 vCPU-hours."]}}